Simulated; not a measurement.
{"formula": "LuBi(BO3)2", "space_group": "R-3", "property": "point defect", "of": {"defect": "Lu vacancy"}, "method": {"name": "HSE06 supercell at one k-point, with the atoms held where r²SCAN left them after a search in PBEsol, and corrected for its size", "program": "VASP 6.6.1, with our DFT code for the band gap and the permittivities, and pydefect 0.10.1 for the correction"}, "notes": ["Charges from +1 to −3 were calculated, in a supercell of 60 atoms whose images lie 9.5 Å apart. There, at one mean-value k-point, away from Γ, VASP relaxed 24 defect structures with PBEsol, and then, with r²SCAN, the best at each charge that the defect held. A relaxation stops, often at its first step in the second functional, once it is predicted to gain under 4 meV more in the first or 8 meV in the second, and that gain is counted. One that runs out of steps may have up to 50 meV left. The size correction (after Kumagai and Oba) uses a static permittivity of 17.0 to 19.6 by axis.", "At a charge of −1 or above, the vacancy's holes can bond the anions around it in many ways. So further starting structures brought those anions together, or moved one towards the empty site. The most promising new structures, if any, were also relaxed in r²SCAN, and count where it finds them clearly lower. A still lower one isn't ruled out.", "Only the nearest neighbours are listed, so longer bonds may be left out.", "In such a compound of Bi, HSE06's gap may be too wide as well as too narrow, and the levels' depths err with it.", "The remaining notes are on the crystal's structure and ground state.", "With spin–orbit coupling a gap in r²SCAN is usually too narrow, so it needn't be nearer the real one than the gap without."], "caution": "Some of these results are doubtful; see the notes after them.", "structure": {"cell": {"a": 5.025, "c": 16.617}, "sites": [["Lu", "3a", 0, 0, 0], ["Bi", "3b", 0, 0, 0.5], ["B", "6c", 0, 0, 0.2528], ["O", "18f", 0.0215, 0.2844, 0.7473]], "relaxed_in": "r²SCAN", "starting_structure": "a calculated one, made by putting other elements into a structure from the Materials Project or the Crystallography Open Database and relaxing it with the learned potential PET-OMat"}, "values": {"host_band_gap_eV": 5.25, "stable_charges": null, "transition_levels": [{"charges": "+1/-1", "above_valence_band_eV": null, "below_conduction_band_eV": null}, {"charges": "-1/-3", "above_valence_band_eV": null, "below_conduction_band_eV": null}]}, "ground_state": {"method": "r²SCAN", "program": "our DFT code", "energy_above_hull_meV_per_atom": 11, "magnetic_order": "none"}, "notes_on_the_results": {"notes": ["VASP then ran HSE06 on four of the defect's structures and on the perfect cell, with the atoms held. Those are the states that were stable in r²SCAN or might become so, and the hybrid hasn't tested any other charge. The valence-band top is the perfect cell's highest level, moved by r²SCAN's step from its k-point to the true top, and the gap of 5.2 eV is HSE06's by our DFT code. These values leave out spin–orbit coupling, which narrows the ground state's gap by 0.92 eV.", "As the Fermi level rises through the gap, the defect's charge seems to go from +1 to −1, then −3. (+1/−1) isn't settled, and came out 0.62 eV above the valence-band top and 4.63 eV below the conduction-band bottom. It takes more than one electron at once (negative U), and there the charge 0 lies 0.45 eV higher. (−1/−3) isn't settled: at a charge of −2, the search for a trapped hole found only one that has at most a quarter of its orbital on any one atom, and whose depth this method can't give. Such a carrier can still be a small polaron that one atom shares with its neighbours. By r²SCAN or r²SCAN+rVV10, with the self-interaction taken out, most that we examined had over two thirds of their orbital on seven atoms. Whatever that state's energy, the charges −1 and −3 cross 0.96 eV above the valence-band top and 4.29 eV below the conduction-band bottom. The charge of −1 may not be stable at all, since the state at a charge of −2 may lie lower.", "Counting from the valence-band top, the study from r²SCAN's energies, in the same gap, has (+1/−1) unsettled at 0.35 eV; (−1/−3) unsettled at 1.08 eV. Not all of that study's levels are settled.", "At a charge of −3, its 6 nearest O (at first 2.22 Å away) move about 0.3 Å outwards. At a charge of −1, its 6 nearest O (at first 2.22 Å away) move by 0.2 to 0.4 Å outwards. At a charge of +1, one O atom nearby moves 1.7 Å, and then has 2 O at 1.43 to 1.48 Å.", "At a charge of 0, HSE06 leaves a force of 1.3 eV/Å, net of any in the perfect cell, on an atom of a localised state that misses being stable by 0.45 eV, so that state might gain up to some tenths of an eV by relaxing.", "The remaining notes are on the crystal's structure and ground state.", "Without spin–orbit coupling, a wide gap in r²SCAN of an oxide of Bi is typically within about 10% of the measured edge of absorption."], "on_the_method": {"known_error": "This sort of defect wasn't checked systematically, but donors' levels deeper than 0.1 eV were 0.3 eV from measured ones on average, and anion vacancies' 0.5 eV."}}, "run_times": {"this_property": ["Our DFT code, r²SCAN single point (10 atoms, 81 k-points): 4 s on 4 vCPUs (Intel Xeon).", "Our DFT code, HSE06 single point with band energies (10 atoms, 50 k-points, bands at 2 k-points): 34 s on 16 vCPUs (Intel Xeon).", "Our DFT code, r²SCAN single point with band energies (10 atoms, 196 k-points, bands at 4 k-points): 22 s on 4 vCPUs (Intel Xeon).", "Our DFT code, r²SCAN DFPT Γ-point phonons, permittivity and Born charges with their ground state (10 atoms, 81 k-points, further k-points of its own for the field's response): 17 s on 16 vCPUs (Intel Xeon).", "pydefect, finite-size charge corrections, 42 runs: 2 to 6 s each on 4 vCPUs, summing to 1.9 min.", "Its runs, timed or not, include those on the perfect crystal, and the semilocal search for the defect's structures."]}}